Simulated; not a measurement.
{"reaction": "[Cr(H₂O)₆]³⁺ + C₆H₅N₃ ⇌ [Cr(C₆H₅N₃)(H₂O)₅]³⁺ + H₂O", "what": "Binding of C₆H₅N₃, to give Cr(III) with 1 × benzotriazole, at a net charge of +3", "ligand": {"name": "benzotriazole", "as_a_neutral_molecule": "C₆H₅N₃", "SMILES_without_its_movable_protons,_and_with_its_donors_numbered": "c12ccccc1[n-:1][n:2][n:3]2"}, "about": "An equilibrium in water at 25 °C and infinite dilution, of the sort that decides what wet etches, cleans and polishes dissolve and keep in solution. A complex here has one central atom, and is given in its lowest form found, with whatever number of bound waters that has. Ions and ligands are crossed to fill series, so many of these species would really precipitate, polymerise or react further, or form too slowly to be seen, and none of that is considered.", "series": ["Binding of C₆H₅N₃, to give M(III) with 1 × benzotriazole, at a net charge of +3", "Binding of L, with a charge of 0, to give Cr(III) with 1 × L, at a net charge of +3", "Binding of C₆H₅N₃, to give Cr(III) with n × benzotriazole, at a net charge of +3"], "method": {"solvent": "There are two models of the water, both inside a continuum. The fuller one gives each solute 12 explicit outer waters, beyond any that are bound to its centre. The other has no outer waters. The continuum has no hydrogen bonds, and hydrates small or highly charged ions too weakly, so without outer waters a reaction that neutralises charge is often too favourable by many powers of ten.", "structures": "The learned potential OrbMol-v2, with a cheap continuum and corrections from DFT, searched the number of bound waters, the donors, the protons' places, the shape and the conformation. The lowest forms were then relaxed in B3LYP-D4 by PySCF, in C-PCM water with SMD's radii, with def2-SVP on H to F, def2-TZVP on heavier atoms (less the main groups' f functions), and diffuse functions on N, chalcogens and halogens. They were ranked by their free energy in ωB97M-V, the main method, less 8 kJ/mol for each bound water, which is our estimate of its gain from outer waters. The lowest was given outer waters, as were any close second and any likely form with one or two more bound waters, which may last only among outer ones. The lowest of those was then taken, by that method and the potential's vibrations, or by DFT's own where those were in doubt. It's used in every method. The model with no outer waters uses the form from which that cluster was begun, which needn't be its own lowest. Except under its clusters, a species is described below as it is with no outer waters.", "outer_waters": "The learned potential searched about 250 arrangements of the outer waters on that form, and B3LYP-D4 relaxed the whole of the likeliest cluster in which the solute keeps its protons and ligands. Its vibrations are from one-sided differences of DFT's forces, less the potential's estimate of their anharmonic error. A solute X has the chemical potential of X(H₂O)₁₂, less that of (H₂O)₁₂ at a twelfth of the liquid's concentration. One minimum so stands for the liquid's many arrangements. Bound waters may come off as it relaxes, which leaves more than 12 outer ones, and those further ones are subtracted at water's own chemical potential. The solute's conformation isn't searched again among the waters, so it may keep an inner hydrogen bond that they would really open. A free ligand, or an ion with only water's ligands, usually has the mean of two or three independent searches. Any CCSD(T) value with outer waters is ωB97M-V's, plus what CCSD(T) changes in the reaction without them, in which each proton is for this counted as H₃O⁺ less H₂O. There is none if a species has another form among the waters.", "free_energies": "All methods share the terms for nuclear motion: a rigid rotor with B3LYP-D4's unscaled harmonic vibrations, from differences of its forces, with Grimme's free-rotor entropy for modes under about 100 cm⁻¹. Small imaginary wavenumbers, which waters' nearly free turns often give, count as real. The terms include the spin's multiplicity and the symmetry number, which for a complex and its clusters is that of its donors on the nearest ideal polyhedron, halved if it's chiral and its ligand isn't. A linear complex has the whole molecule's, if that is larger. Other forms, conformers and orbital degeneracy aren't counted. Solutes are at 1 mol/L, and water is the pure liquid.", "energies": "Final energies are single points by PySCF, in the def2-TZVPD basis with density fitting, in SMD's continuum of water at 25 °C, with SMD18's radii for Br and I and at least 2 Å for each metal. Elements past Kr have def2's scalar-relativistic core potentials, and there is no other relativity, no spin–orbit coupling and no counterpoise correction. The second continuum is C-PCM, with 1.2 times the van der Waals radii (1.32 Å for H, and at least 2.4 Å for metals) and no surface tensions. The values in a vacuum are on the same structures. There most ions with two or more negative charges don't bind their last electrons, which only the basis holds in. Open shells are unrestricted. Several fillings of the centre's open shell were tried where its levels lie close.", "water": "With outer waters, a water molecule's chemical potential is the step from (H₂O)₁₂ to (H₂O)₁₃, by the means of about 16 searches of each. Without them, it's that of one molecule in the continuum, at 55.34 mol/L.", "properties": "Charges, spins and Wiberg's bond orders are of ωB97M-V's orbitals in SMD, in intrinsic atomic orbitals that are built on the free atoms' Hartree–Fock orbitals. The frontier levels are that calculation's too, where the lowest empty one is often a diffuse state, and the dipole is about the centre of mass.", "tests": "Of 464 species that were searched again with twice the starts, 13 came out over 14 kJ/mol lower with outer waters, which is 2.5 powers of ten in a constant, and 13 as much higher. The largest fall was 25 kJ/mol. Of 925 searches of outer waters on ions that had several, 1 ended over 25 kJ/mol above their middle one, or the lower of two. Such a stray is left out, but wouldn't be noticed in a complex with a ligand, which nearly always has only one. In 189 reactions with no outer waters, ωB97M-V/def2-QZVPPD was 2.9 kJ/mol from the main method on average (4.2% of their free energies' mean size). In 189 reactions with no outer waters, ωB97M-V by Psi4 was 0.9 kJ/mol from the main method on average (1.3% of their free energies' mean size).", "runs": "The runs below include those on rival forms, whose warnings needn't apply to the forms that are used."}, "results": [{"model": "with 12 outer waters", "equation": "[Cr(H₂O)₆]³⁺ + C₆H₅N₃ ⇌ [Cr(C₆H₅N₃)(H₂O)₅]³⁺ + H₂O", "known_error": "Against 553 binding constants that were measured, or follow from measured constants, ωB97M-V's values with 12 outer waters were 2.5 powers of ten off on average (50% of their mean size), with a mean error of +1.8. The other methods' average misses were: PBE0-D3(BJ) 3.3, r²SCAN-D4 2.9, CCSD(T) 2.5 (on 131). Between like-charged cases that differ only in the ion or the ligand, the 2741 changes were off by 67% of their measured mean size, and 92% of the 1754 of a power of ten or more had the right sign. Within one oxidation state, the 2708 changes were off by 67% of their measured mean size, and 92% of the 1736 of a power of ten or more had the right sign. The check of ωB97M-V, whose marks were 2 powers of ten, 50% and 85%, was missed. For the 270 with a ligand that we class, like this one, as binding by one donor, the mean error was +0.3, with a standard deviation of 1.9. For the 16 with this ion, the mean error was +0.8, with a standard deviation of 3.0. Too few have this case's charges or this ligand to give an error for those.", "scatter": "Independent searches of one solute's outer waters scatter by about 6 kJ/mol, which here is a standard deviation of about 1.3 in the value.", "log₁₀ K of binding": {"ωB97M-V": 1.0, "PBE0-D3(BJ)": 1.0, "r²SCAN-D4": 0.3}, "agreement": "The 3 methods agree in sign, and span 0.7, or 70% of ωB97M-V's value. They share the structures and the model of the water, whose errors aren't in that spread."}, {"model": "with no outer waters", "equation": "[Cr(H₂O)₆]³⁺ + C₆H₅N₃ ⇌ [Cr(C₆H₅N₃)(H₂O)₅]³⁺ + H₂O", "known_error": "Against 553 binding constants that were measured, or follow from measured constants, ωB97M-V's values with no outer waters were 9.3 powers of ten off on average (185% of their mean size), with a mean error of +9.3. The other methods' average misses were: PBE0-D3(BJ) 10.0, r²SCAN-D4 10.1, LC-ωPBE-D3(BJ) 10.4, CCSD(T) 9.1 (on 188). Between like-charged cases that differ only in the ion or the ligand, the 2741 changes were off by 121% of their measured mean size, and 93% of the 1754 of a power of ten or more had the right sign. Within one oxidation state, the 2708 changes were off by 120% of their measured mean size, and 93% of the 1736 of a power of ten or more had the right sign. The check of ωB97M-V, whose marks were 2 powers of ten, 50% and 85%, was missed. For the 270 with a ligand that we class, like this one, as binding by one donor, the mean error was +6.9, with a standard deviation of 5.1. For the 16 with this ion, the mean error was +14.1, with a standard deviation of 9.2. Too few have this case's charges or this ligand to give an error for those.", "log₁₀ K of binding": {"ωB97M-V": 1.0, "PBE0-D3(BJ)": 2.2, "r²SCAN-D4": 1.6, "LC-ωPBE-D3(BJ)": 2.7}, "agreement": "The 4 methods agree in sign, and span 1.7, or 170% of ωB97M-V's value. They share the structures and the model of the water, whose errors aren't in that spread.", "in_another_continuum": {"ωB97M-V in C-PCM": 2.8}}], "free_energy's_parts_kJ_per_mol": {"ωB97M-V energy in a vacuum": -286.7, "ωB97M-V SMD solvation": 259.5, "B3LYP-D4 nuclear motion, with spin and symmetry": 21.3, "total with no outer waters": -6.0, "ωB97M-V change to the model with outer waters": 0.1, "total with 12 outer waters": -5.8}, "species": [{"species": "[Cr(H₂O)₆]³⁺", "spin": "quartet", "spins_tried": ["quartet"], "ωB97M-V_⟨S²⟩": 3.763, "coordination_number": 6, "shape": "octahedral", "bonds_to_the_centre": [{"donor": "H₂O", "B3LYP-D4_lengths_Å": [1.988, 1.991, 1.991, 1.993, 1.995, 1.996], "ωB97M-V_bond_orders": [0.37, 0.37, 0.37, 0.37, 0.36, 0.36]}], "ωB97M-V_charges_e": {"Cr": 1.64, "H₂O, on average": 0.23}, "ωB97M-V_spin_on_the_centre": 2.94, "most_positive_proton": {"on": "O", "ωB97M-V_charge_e": 0.457, "B3LYP-D4_bond_length_Å": 0.974}, "ωB97M-V_levels_eV": {"highest filled": -12.449, "lowest empty": -0.584}, "ωB97M-V_dipole_D": 4.31, "ωB97M-V_SMD_solvation_energy_kJ_per_mol": -1988.0, "B3LYP-D4_zero_point_energy_kJ_per_mol": 400.4, "symmetry_number": 24, "searched": {"relaxations by the learned potential": 264, "constitutions ranked by DFT": 5, "forms that DFT began to relax": 3}, "its_clusters_with_outer_waters": [{"hydrogen_bonds_given_to_the_outer_waters": 12, "hydrogen_bonds_taken_from_them": 3, "ωB97M-V_charge_on_them_e": 1.01, "B3LYP-D4_bonds_to_the_centre_Å": {"H₂O": [1.98, 1.987, 1.99, 2.017, 2.017, 2.024]}, "ωB97M-V_chemical_potential_less_that_with_no_outer_waters_kJ_per_mol": -96.3}, {"hydrogen_bonds_given_to_the_outer_waters": 12, "hydrogen_bonds_taken_from_them": 2, "ωB97M-V_charge_on_them_e": 1.02, "B3LYP-D4_bonds_to_the_centre_Å": {"H₂O": [1.986, 1.995, 1.997, 2.0, 2.007, 2.009]}, "ωB97M-V_chemical_potential_less_that_with_no_outer_waters_kJ_per_mol": -104.4}, {"hydrogen_bonds_given_to_the_outer_waters": 12, "hydrogen_bonds_taken_from_them": 2, "ωB97M-V_charge_on_them_e": 1.03, "B3LYP-D4_bonds_to_the_centre_Å": {"H₂O": [1.986, 1.988, 1.999, 2.001, 2.006, 2.012]}, "ωB97M-V_chemical_potential_less_that_with_no_outer_waters_kJ_per_mol": -103.5}]}, {"species": "C₆H₅N₃", "spin": "singlet", "the_ligands'_movable_protons_are_on": {"ring N (like atom 1)": 1}, "most_positive_proton": {"on": "N", "ωB97M-V_charge_e": 0.377, "B3LYP-D4_bond_length_Å": 1.019}, "ωB97M-V_most_negative_donor's_charge_e": -0.27, "ωB97M-V_levels_eV": {"highest filled": -8.981, "lowest empty": 0.652}, "ωB97M-V_dipole_D": 5.94, "ωB97M-V_SMD_solvation_energy_kJ_per_mol": -43.2, "B3LYP-D4_zero_point_energy_kJ_per_mol": 279.1, "symmetry_number": 1, "searched": {"relaxations by the learned potential": 176, "constitutions ranked by DFT": 2, "forms that DFT began to relax": 2}, "its_clusters_with_outer_waters": [{"hydrogen_bonds_given_to_the_outer_waters": 1, "hydrogen_bonds_taken_from_them": 2, "ωB97M-V_charge_on_them_e": -0.08, "ωB97M-V_chemical_potential_less_that_with_no_outer_waters_kJ_per_mol": 19.0}, {"hydrogen_bonds_given_to_the_outer_waters": 1, "hydrogen_bonds_taken_from_them": 2, "ωB97M-V_charge_on_them_e": -0.08, "ωB97M-V_chemical_potential_less_that_with_no_outer_waters_kJ_per_mol": 19.6}, {"hydrogen_bonds_given_to_the_outer_waters": 1, "hydrogen_bonds_taken_from_them": 2, "ωB97M-V_charge_on_them_e": -0.07, "ωB97M-V_chemical_potential_less_that_with_no_outer_waters_kJ_per_mol": 11.4}]}, {"species": "[Cr(C₆H₅N₃)(H₂O)₅]³⁺", "spin": "quartet", "spins_tried": ["quartet"], "ωB97M-V_⟨S²⟩": 3.766, "coordination_number": 6, "shape": "octahedral", "opposite_each_other": ["H₂O and H₂O", "H₂O and H₂O", "H₂O and ring N (like atom 1) of C₆H₅N₃"], "bonds_to_the_centre": [{"donor": "ring N (like atom 1) of C₆H₅N₃", "B3LYP-D4_lengths_Å": [2.029], "ωB97M-V_bond_orders": [0.43]}, {"donor": "H₂O", "B3LYP-D4_lengths_Å": [1.994, 1.996, 1.998, 1.999, 2.018], "ωB97M-V_bond_orders": [0.36, 0.36, 0.36, 0.36, 0.33]}], "ωB97M-V_charges_e": {"Cr": 1.59, "C₆H₅N₃": 0.31, "H₂O, on average": 0.22}, "ωB97M-V_spin_on_the_centre": 2.96, "the_ligands'_movable_protons_are_on": {"ring N (like atom 1)": 1}, "most_positive_proton": {"on": "O", "ωB97M-V_charge_e": 0.458, "B3LYP-D4_bond_length_Å": 0.975}, "ωB97M-V_levels_eV": {"highest filled": -9.521, "lowest empty": -0.645}, "ωB97M-V_dipole_D": 17.52, "ωB97M-V_SMD_solvation_energy_kJ_per_mol": -1741.0, "B3LYP-D4_zero_point_energy_kJ_per_mol": 622.2, "symmetry_number": 4, "searched": {"relaxations by the learned potential": 440, "constitutions ranked by DFT": 17, "forms that DFT began to relax": 8}, "B3LYP-D4_harmonic_wavenumbers_cm⁻¹": "46 58 70 94 106 144 151 159 168 175 177 185 188 203 210 218 223 234 280 314 390 403 424 428 445 452 457 468 482 496 505 549 555 581 653 681 718 733 744 751 775 778 795 801 818 893 917 996 1023 1039 1063 1137 1153 1202 1272 1317 1322 1357 1430 1432 1484 1544 1584 1586 1589 1592 1638 1646 1678 3199 3209 3226 3238 3554 3695 3702 3705 3709 3714 3768 3777 3782 3783 3786", "B3LYP-D4_atoms_Å": "Cr 0.000 0.000 0.000; C 2.866 0.238 3.113; C 3.588 0.899 4.119; C 3.286 2.240 4.295; C 2.307 2.901 3.505; C 1.596 2.247 2.512; C 1.890 0.883 2.325; N 1.402 -0.079 1.464; N 2.005 -1.219 1.675; N 2.872 -1.046 2.644; H 4.337 0.381 4.719; H 3.814 2.810 5.063; H 2.113 3.960 3.687; H 0.850 2.758 1.905; O -1.363 0.800 1.222; O 1.315 -0.828 -1.253; O -1.378 0.059 -1.473; O 0.644 1.801 -0.562; O -0.731 -1.795 0.488; H 3.445 -1.835 2.951; H -2.193 1.088 0.799; H -1.127 1.489 1.869; H 0.962 -1.251 -2.057; H 2.000 -1.422 -0.897; H -1.191 0.609 -2.254; H -1.741 -0.785 -1.795; H 1.091 1.869 -1.425; H 0.030 2.554 -0.492; H -1.069 -1.911 1.395; H -0.200 -2.585 0.279", "its_clusters_with_outer_waters": [{"hydrogen_bonds_given_to_the_outer_waters": 11, "hydrogen_bonds_taken_from_them": 0, "ωB97M-V_charge_on_them_e": 0.95, "B3LYP-D4_bonds_to_the_centre_Å": {"ring N (like atom 1) of C₆H₅N₃": [2.054], "H₂O": [1.971, 2.002, 2.003, 2.003, 2.011]}, "ωB97M-V_chemical_potential_less_that_with_no_outer_waters_kJ_per_mol": -93.6}], "the_first_cluster's_B3LYP-D4_atoms_Å": "Cr 0.000 0.000 0.000; C 2.622 0.951 3.214; C 3.022 1.730 4.312; C 2.203 2.805 4.623; C 1.031 3.097 3.874; C 0.638 2.327 2.790; C 1.462 1.233 2.464; N 1.397 0.268 1.481; N 2.412 -0.547 1.595; N 3.148 -0.158 2.614; H 3.923 1.497 4.880; H 2.462 3.448 5.467; H 0.423 3.956 4.165; H -0.261 2.553 2.221; O -1.421 0.294 1.381; O 1.475 -0.337 -1.264; O -1.402 -0.150 -1.422; O 0.010 1.980 -0.351; O -0.076 -1.962 0.386; H 4.012 -0.696 2.864; H -2.107 0.939 1.109; H -1.854 -0.552 1.710; H 1.302 -0.851 -2.101; H 2.126 0.402 -1.468; H -1.144 0.112 -2.347; H -1.977 -0.961 -1.502; H 0.249 2.261 -1.285; H -0.875 2.371 -0.162; H -0.822 -2.201 1.001; H -0.169 -2.556 -0.413; O -2.972 -2.289 -1.716; H -3.530 -2.233 -2.506; H -3.590 -2.279 -0.938; O 0.910 -1.796 -3.421; H 0.407 -2.512 -2.958; H 1.636 -2.226 -3.896; O -2.202 -2.109 1.989; H -3.077 -2.236 1.551; H -2.277 -2.413 2.928; O -0.546 0.440 -3.893; H -0.007 -0.384 -3.966; H -1.161 0.439 -4.642; O 3.090 1.630 -1.909; H 2.368 2.172 -2.300; H 3.403 2.136 -1.143; O -5.043 0.597 0.814; H -4.308 1.209 0.619; H -5.785 0.923 0.281; O -0.525 -3.431 -1.788; H -0.466 -4.398 -1.743; H -1.487 -3.205 -1.829; O -4.475 -2.051 0.508; H -4.735 -1.098 0.599; H -5.279 -2.569 0.662; O 0.694 2.609 -2.824; H 0.421 3.457 -3.204; H 0.255 1.900 -3.356; O -2.698 2.460 0.248; H -3.073 2.594 -0.638; H -2.940 3.255 0.751; O -2.308 -2.893 4.596; H -2.324 -3.856 4.716; H -3.100 -2.578 5.062; O 5.428 -1.531 3.325; H 5.260 -2.440 3.624; H 6.077 -1.625 2.609"}], "run_times": ["a search by a learned potential (OrbMol-v2, with a cheap continuum), with single points by B3LYP-D4 in C-PCM water in PySCF, 3 runs (3 to 19 atoms): 18 to 192 s each on 8 vCPUs (AMD EPYC).", "relaxation of the likeliest forms by B3LYP-D4 in C-PCM water, in PySCF (19 atoms): 407 s on 8 vCPUs (AMD EPYC).", "a search by a learned potential (OrbMol-v2, with a cheap continuum), with single points and forces by B3LYP-D4 in C-PCM water in PySCF (19 atoms): 285 s on 8 vCPUs (AMD EPYC).", "relaxation of the likeliest forms by B3LYP-D4 in C-PCM water, in PySCF, 2 runs (3 to 14 atoms): 17 to 103 s each on 4 vCPUs (AMD EPYC).", "vibrations by B3LYP-D4 in C-PCM water, in PySCF, 2 runs (3 to 14 atoms): 5 to 401 s each on 4 vCPUs (AMD EPYC).", "def2-TZVPD single points in PySCF, in four functionals in SMD water, and in ωB97M-V also in C-PCM and a vacuum, 5 runs (3 to 19 atoms): 11 to 579 s each on 4 vCPUs (AMD EPYC).", "vibrations by B3LYP-D4 in C-PCM water, in PySCF (19 atoms): 349 s on 16 vCPUs (AMD EPYC).", "a search of outer waters by a learned potential (OrbMol-v2, with a cheap continuum), 7 runs (50 to 66 atoms): 605 to 1,761 s each on 32 vCPUs (AMD EPYC, Intel Xeon).", "relaxation with outer waters by B3LYP-D4 in C-PCM water, in PySCF, 6 runs (50 to 55 atoms): 621 to 1,339 s each on 16 vCPUs (AMD EPYC, Intel Xeon).", "vibrations with outer waters by B3LYP-D4 in C-PCM water, in PySCF, 21 runs (50 to 66 atoms): 1,050 to 3,471 s each on 32 vCPUs (AMD EPYC, Intel Xeon).", "def2-TZVPD single points in PySCF, in three functionals in SMD water, 6 runs (50 to 55 atoms): 852 to 2,023 s each on 16 vCPUs (AMD EPYC, Intel Xeon).", "a search by a learned potential (OrbMol-v2, with a cheap continuum), with single points and forces by B3LYP-D4 in C-PCM water in PySCF, 2 runs (30 to 33 atoms): 589 to 865 s each on 16 vCPUs (AMD EPYC, Intel Xeon).", "relaxation of the likeliest forms by B3LYP-D4 in C-PCM water, in PySCF (30 atoms): 1,659 s on 16 vCPUs (Intel Xeon).", "def2-TZVPD single points in PySCF, in four functionals in SMD water, and in ωB97M-V also in C-PCM and a vacuum, 4 runs (30 atoms): 1,250 to 1,709 s each on 8 vCPUs (AMD EPYC, Intel Xeon).", "vibrations by B3LYP-D4 in C-PCM water, in PySCF (30 atoms): 1,000 s on 32 vCPUs (Intel Xeon).", "relaxation with outer waters by B3LYP-D4 in C-PCM water, in PySCF (66 atoms): 3,427 s on 32 vCPUs (Intel Xeon).", "def2-TZVPD single points in PySCF, in three functionals in SMD water (66 atoms): 2,674 s on 32 vCPUs (Intel Xeon)."]}